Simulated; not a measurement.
{"material": "amorphous Ge₃₈Te₆₂", "nominal_atomic_percent": {"Ge": 38.0, "Te": 62.0}, "how_its_cells_were_made": "A learned potential (a NEP) cooled 6 melts of about 100 atoms (starting temperature 1200 K) at 0.7 to 2.1 K/ps, under 0.3 GPa, and another, PET-MAD, annealed them. VASP, in r²SCAN+rVV10 without spin, then relaxed each glass's atoms and volume at 0 K. The melts were cooled under a load, which was chosen to bring six trial glasses near their measured densities. So fast a quench leaves more disorder than a real glass has, and the composition may really crystallise or unmix.", "cell": "Number 2 of 4. One cell's values scatter about the glass's.", "atoms_in_the_cell": {"Ge": 38, "Te": 62}, "structure": {"method": "A learned potential's quench, last relaxed in r²SCAN+rVV10 by our DFT code.", "cubic_cell_side_angstrom": 14.983, "positions_angstrom": {"Ge": [[14.23, 14.56, 1.42], [11.09, 5.91, 13.38], [1.66, 5.45, 1.97], [3.02, 0.15, 0.99], [4.61, 4.87, 5.17], [8.39, 8.34, 3.52], [7.67, 1.34, 11.81], [5.81, 11.73, 4.93], [13.88, 0.12, 8.58], [9.42, 10.84, 9.31], [4.76, 6.25, 8.52], [5.46, 13.88, 3.46], [4.52, 0.94, 10.15], [4.91, 9.17, 2.43], [11.13, 6.61, 5.49], [3.0, 5.11, 9.84], [10.11, 10.1, 6.92], [12.38, 13.6, 0.14], [2.18, 3.09, 2.87], [8.23, 6.25, 7.41], [13.17, 11.82, 9.53], [4.74, 8.05, 11.85], [1.4, 6.87, 6.55], [12.94, 6.85, 1.3], [8.82, 0.17, 14.74], [6.61, 13.48, 7.85], [2.29, 8.9, 0.12], [10.5, 12.06, 12.78], [13.29, 3.29, 14.72], [12.99, 3.01, 11.03], [12.27, 3.26, 6.77], [7.96, 6.59, 14.45], [5.26, 7.2, 4.28], [0.1, 0.61, 4.88], [5.75, 4.28, 12.01], [3.02, 9.96, 11.55], [0.1, 8.93, 9.17], [1.91, 12.03, 2.48]], "Te": [[3.89, 10.96, 0.5], [2.08, 4.39, 5.83], [10.9, 7.71, 7.84], [0.88, 7.38, 3.61], [11.48, 14.68, 7.5], [12.25, 1.1, 5.21], [2.88, 2.62, 8.93], [3.68, 6.69, 0.81], [6.9, 11.54, 9.55], [13.95, 2.08, 2.06], [6.06, 4.31, 7.37], [14.17, 14.2, 11.03], [6.21, 4.39, 14.68], [5.48, 14.31, 0.78], [8.56, 2.78, 14.32], [6.52, 7.39, 10.05], [13.32, 5.2, 5.3], [1.17, 13.68, 14.78], [13.16, 5.48, 11.79], [0.99, 8.94, 12.85], [14.76, 1.65, 12.41], [10.61, 2.11, 10.64], [8.92, 5.75, 11.99], [9.75, 9.64, 11.65], [11.26, 0.6, 13.8], [0.89, 14.36, 7.16], [14.22, 13.29, 3.69], [0.18, 9.27, 1.68], [3.78, 8.03, 6.94], [3.0, 13.82, 10.28], [11.16, 4.75, 0.82], [10.07, 3.62, 8.13], [7.42, 10.38, 2.25], [6.25, 8.61, 13.89], [3.39, 10.56, 4.33], [14.47, 9.16, 6.58], [8.97, 14.15, 2.18], [0.65, 6.21, 9.1], [12.63, 11.33, 6.88], [8.35, 13.75, 5.89], [2.59, 2.56, 0.23], [10.54, 12.09, 1.18], [12.9, 9.38, 10.58], [4.31, 13.01, 6.78], [6.87, 0.88, 8.95], [2.07, 10.62, 9.22], [7.31, 6.17, 2.65], [9.27, 4.78, 5.35], [0.02, 5.52, 14.89], [4.96, 3.2, 3.22], [6.76, 0.86, 4.72], [10.8, 12.95, 10.11], [13.28, 11.78, 13.56], [3.87, 12.28, 12.5], [11.02, 8.38, 3.57], [14.18, 2.79, 8.58], [7.16, 8.36, 5.91], [7.75, 13.76, 12.81], [3.34, 5.69, 12.41], [4.94, 1.69, 12.6], [11.84, 8.25, 14.22], [2.85, 14.55, 3.6]]}}, "density": {"method": "The volume that VASP's r²SCAN+rVV10 gave after the learned potential's quench.", "known_error": "It was about 4% under the measured density in 32 chalcogenide glasses and films.", "g_per_cm3": 5.27}, "thermal_conductivity": {"method": "Calculated by the harmonic theory of Allen and Feldman, in r²SCAN+rVV10 without spin, by our plane-wave PAW DFT code. That relaxed the cell's atoms again at its volume, to 0.003 eV/Å, and found its force constants by perturbation theory, at 300 eV and Γ. They were interpolated to 4×4×4 wavevectors. The long-ranged forces of the Born charges are left out in this cell, where the filled and empty levels at that k-point, which may be a defect's, lie within 0.5 eV, and the levels there are smeared by 0.05 eV. A mode's diffusivity sums its couplings to the others by the heat flux, and we gave that sum's delta function a Gaussian's standard deviation of 0.3 meV, which is four spacings of the lower half of the modes. The modes have Bose–Einstein statistics, and the structure is frozen at every temperature. Anharmonicity, the long free paths of sound waves, any electrons' heat and a film's interfaces are left out.", "known_error": "It usually reads low, and it failed its check on changes. For about 35 chalcogenide glasses and films at room temperature, it gave a median of about 0.75 of the measured value, and 0.6 to 1.15 for eight in ten. Most bulk selenides read about 0.7, as did Ge₂Sb₂Te₅, the best-measured film, while one laboratory's films and two Te-rich glasses mostly read high. It followed the changes among bulk Ge–Ga–Se glasses, but among like tellurides it did worse than assuming none. Other temperatures are unchecked, and many such glasses soften or crystallise below 600 K.", "cautions": ["Some of these results are doubtful; see the notes after them."], "at_300_k_w_per_m_k": 0.133, "along_x_y_and_z_at_300_k_w_per_m_k": [0.135, 0.127, 0.138], "by_temperature_w_per_m_k": {"100 K": 0.125, "150 K": 0.13, "200 K": 0.132, "250 K": 0.132, "300 K": 0.133, "400 K": 0.134, "500 K": 0.134, "600 K": 0.134}, "notes_on_the_results": {"cautions": ["In this cell, some interpolated modes away from Γ are imaginary, and are left out."]}}, "notes_on_the_results": {"remarks": ["3 of the 6 melts showed Bragg peaks at first, and ended amorphous only when cooled again, faster.", "2 of the 6 melts ended with crystallites or stacked layers, and are left out."]}, "run_times": ["r²SCAN+rVV10 relaxation, perturbation theory and Allen–Feldman sums in our DFT code (100 atoms): 2,893 s on 16 vCPUs (AMD EPYC)."]}